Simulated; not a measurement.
{"reaction": "[Co(H₂O)₆]²⁺ + C₂H₃N ⇌ [Co(C₂H₃N)(H₂O)₅]²⁺ + H₂O", "what": "Binding of C₂H₃N, to give Co(II) with 1 × acetonitrile, at a net charge of +2", "ligand": {"name": "acetonitrile", "as_a_neutral_molecule": "C₂H₃N", "SMILES_without_its_movable_protons,_and_with_its_donors_numbered": "CC#[N:1]"}, "about": "An equilibrium in water at 25 °C and infinite dilution, of the sort that decides what wet etches, cleans and polishes dissolve and keep in solution. A complex here has one central atom, and is given in its lowest form found, with whatever number of bound waters that has. Ions and ligands are crossed to fill series, so many of these species would really precipitate, polymerise or react further, or form too slowly to be seen, and none of that is considered.", "series": ["Binding of C₂H₃N, to give M(II) with 1 × acetonitrile, at a net charge of +2", "Binding of L, with a charge of 0, to give Co(II) with 1 × L, at a net charge of +2", "Binding of C₂H₃N, to give Co(II) with n × acetonitrile, at a net charge of +2"], "method": {"solvent": "There are two models of the water, both inside a continuum. The fuller one gives each solute 12 explicit outer waters, beyond any that are bound to its centre. The other has no outer waters. The continuum has no hydrogen bonds, and hydrates small or highly charged ions too weakly, so without outer waters a reaction that neutralises charge is often too favourable by many powers of ten.", "structures": "The learned potential OrbMol-v2, with a cheap continuum and corrections from DFT, searched the number of bound waters, the donors, the protons' places, the shape and the conformation. The lowest forms were then relaxed in B3LYP-D4 by PySCF, in C-PCM water with SMD's radii, with def2-SVP on H to F, def2-TZVP on heavier atoms (less the main groups' f functions), and diffuse functions on N, chalcogens and halogens. They were ranked by their free energy in ωB97M-V, the main method, less 8 kJ/mol for each bound water, which is our estimate of its gain from outer waters. The lowest was given outer waters, as were any close second and any likely form with one or two more bound waters, which may last only among outer ones. The lowest of those was then taken, by that method and the potential's vibrations, or by DFT's own where those were in doubt. It's used in every method. The model with no outer waters uses the form from which that cluster was begun, which needn't be its own lowest. Except under its clusters, a species is described below as it is with no outer waters.", "outer_waters": "The learned potential searched about 250 arrangements of the outer waters on that form, and B3LYP-D4 relaxed the whole of the likeliest cluster in which the solute keeps its protons and ligands. Its vibrations are from one-sided differences of DFT's forces, less the potential's estimate of their anharmonic error. A solute X has the chemical potential of X(H₂O)₁₂, less that of (H₂O)₁₂ at a twelfth of the liquid's concentration. One minimum so stands for the liquid's many arrangements. Bound waters may come off as it relaxes, which leaves more than 12 outer ones, and those further ones are subtracted at water's own chemical potential. The solute's conformation isn't searched again among the waters, so it may keep an inner hydrogen bond that they would really open. A free ligand, or an ion with only water's ligands, usually has the mean of two or three independent searches. Any CCSD(T) value with outer waters is ωB97M-V's, plus what CCSD(T) changes in the reaction without them, in which each proton is for this counted as H₃O⁺ less H₂O. There is none if a species has another form among the waters.", "free_energies": "All methods share the terms for nuclear motion: a rigid rotor with B3LYP-D4's unscaled harmonic vibrations, from differences of its forces, with Grimme's free-rotor entropy for modes under about 100 cm⁻¹. Small imaginary wavenumbers, which waters' nearly free turns often give, count as real. The terms include the spin's multiplicity and the symmetry number, which for a complex and its clusters is that of its donors on the nearest ideal polyhedron, halved if it's chiral and its ligand isn't. A linear complex has the whole molecule's, if that is larger. Other forms, conformers and orbital degeneracy aren't counted. Solutes are at 1 mol/L, and water is the pure liquid.", "energies": "Final energies are single points by PySCF, in the def2-TZVPD basis with density fitting, in SMD's continuum of water at 25 °C, with SMD18's radii for Br and I and at least 2 Å for each metal. Elements past Kr have def2's scalar-relativistic core potentials, and there is no other relativity, no spin–orbit coupling and no counterpoise correction. The second continuum is C-PCM, with 1.2 times the van der Waals radii (1.32 Å for H, and at least 2.4 Å for metals) and no surface tensions. The values in a vacuum are on the same structures. There most ions with two or more negative charges don't bind their last electrons, which only the basis holds in. Open shells are unrestricted. Several fillings of the centre's open shell were tried where its levels lie close.", "water": "With outer waters, a water molecule's chemical potential is the step from (H₂O)₁₂ to (H₂O)₁₃, by the means of about 16 searches of each. Without them, it's that of one molecule in the continuum, at 55.34 mol/L.", "properties": "Charges, spins and Wiberg's bond orders are of ωB97M-V's orbitals in SMD, in intrinsic atomic orbitals that are built on the free atoms' Hartree–Fock orbitals. The frontier levels are that calculation's too, where the lowest empty one is often a diffuse state, and the dipole is about the centre of mass.", "tests": "Of 464 species that were searched again with twice the starts, 13 came out over 14 kJ/mol lower with outer waters, which is 2.5 powers of ten in a constant, and 13 as much higher. The largest fall was 25 kJ/mol. Of 925 searches of outer waters on ions that had several, 1 ended over 25 kJ/mol above their middle one, or the lower of two. Such a stray is left out, but wouldn't be noticed in a complex with a ligand, which nearly always has only one. In 189 reactions with no outer waters, ωB97M-V/def2-QZVPPD was 2.9 kJ/mol from the main method on average (4.2% of their free energies' mean size). In 189 reactions with no outer waters, ωB97M-V by Psi4 was 0.9 kJ/mol from the main method on average (1.3% of their free energies' mean size).", "runs": "The runs below include those on rival forms, whose warnings needn't apply to the forms that are used."}, "results": [{"model": "with 12 outer waters", "equation": "[Co(H₂O)₆]²⁺ + C₂H₃N ⇌ [Co(C₂H₃N)(H₂O)₅]²⁺ + H₂O", "known_error": "Against 553 binding constants that were measured, or follow from measured constants, ωB97M-V's values with 12 outer waters were 2.5 powers of ten off on average (50% of their mean size), with a mean error of +1.8. The other methods' average misses were: PBE0-D3(BJ) 3.3, r²SCAN-D4 2.9, CCSD(T) 2.5 (on 131). Between like-charged cases that differ only in the ion or the ligand, the 2741 changes were off by 67% of their measured mean size, and 92% of the 1754 of a power of ten or more had the right sign. Within one oxidation state, the 2708 changes were off by 67% of their measured mean size, and 92% of the 1736 of a power of ten or more had the right sign. The check of ωB97M-V, whose marks were 2 powers of ten, 50% and 85%, was missed. For the 270 with a ligand that we class, like this one, as binding by one donor, the mean error was +0.3, with a standard deviation of 1.9. For the 78 with this case's charges, the mean error was +2.4, with a standard deviation of 1.8. For the 52 with this ion, the mean error was +2.8, with a standard deviation of 2.4. Too few have this ligand to give an error for those.", "scatter": "Independent searches of one solute's outer waters scatter by about 6 kJ/mol, which here is a standard deviation of about 1.3 in the value.", "log₁₀ K of binding": {"ωB97M-V": 1.0, "PBE0-D3(BJ)": 2.3, "r²SCAN-D4": 1.8}, "agreement": "The 3 methods agree in sign, and span 1.3, or 130% of ωB97M-V's value. They share the structures and the model of the water, whose errors aren't in that spread."}, {"model": "with no outer waters", "equation": "[Co(H₂O)₆]²⁺ + C₂H₃N ⇌ [Co(C₂H₃N)(H₂O)₅]²⁺ + H₂O", "known_error": "Against 553 binding constants that were measured, or follow from measured constants, ωB97M-V's values with no outer waters were 9.3 powers of ten off on average (185% of their mean size), with a mean error of +9.3. The other methods' average misses were: PBE0-D3(BJ) 10.0, r²SCAN-D4 10.1, LC-ωPBE-D3(BJ) 10.4, CCSD(T) 9.1 (on 188). Between like-charged cases that differ only in the ion or the ligand, the 2741 changes were off by 121% of their measured mean size, and 93% of the 1754 of a power of ten or more had the right sign. Within one oxidation state, the 2708 changes were off by 120% of their measured mean size, and 93% of the 1736 of a power of ten or more had the right sign. The check of ωB97M-V, whose marks were 2 powers of ten, 50% and 85%, was missed. For the 270 with a ligand that we class, like this one, as binding by one donor, the mean error was +6.9, with a standard deviation of 5.1. For the 78 with this case's charges, the mean error was +4.3, with a standard deviation of 3.5. For the 52 with this ion, the mean error was +7.8, with a standard deviation of 5.1. Too few have this ligand to give an error for those.", "log₁₀ K of binding": {"ωB97M-V": -0.5, "PBE0-D3(BJ)": 0.3, "r²SCAN-D4": 0.3, "LC-ωPBE-D3(BJ)": 0.5}, "agreement": "The 4 methods differ in sign, and span 1.0. They share the structures and the model of the water, whose errors aren't in that spread.", "in_another_continuum": {"ωB97M-V in C-PCM": -0.6}}], "free_energy's_parts_kJ_per_mol": {"ωB97M-V energy in a vacuum": -106.3, "ωB97M-V SMD solvation": 99.1, "B3LYP-D4 nuclear motion, with spin and symmetry": 9.9, "total with no outer waters": 2.7, "ωB97M-V change to the model with outer waters": -8.2, "total with 12 outer waters": -5.4}, "species": [{"species": "[Co(H₂O)₆]²⁺", "spin": "quartet", "spins_tried": ["quartet"], "ωB97M-V_⟨S²⟩": 3.754, "coordination_number": 6, "shape": "octahedral", "bonds_to_the_centre": [{"donor": "H₂O", "B3LYP-D4_lengths_Å": [2.112, 2.113, 2.113, 2.126, 2.126, 2.126], "ωB97M-V_bond_orders": [0.16, 0.16, 0.16, 0.16, 0.16, 0.16]}], "ωB97M-V_charges_e": {"Co": 1.44, "H₂O, on average": 0.09}, "ωB97M-V_spin_on_the_centre": 2.8, "most_positive_proton": {"on": "O", "ωB97M-V_charge_e": 0.436, "B3LYP-D4_bond_length_Å": 0.971}, "ωB97M-V_levels_eV": {"highest filled": -10.672, "lowest empty": 0.311}, "ωB97M-V_dipole_D": 8.37, "ωB97M-V_SMD_solvation_energy_kJ_per_mol": -928.8, "B3LYP-D4_zero_point_energy_kJ_per_mol": 384.8, "B3LYP-D4_symmetric_stretch_of_the_bonds_to_the_centre_cm⁻¹": 346, "symmetry_number": 24, "searched": {"relaxations by the learned potential": 396, "constitutions ranked by DFT": 13, "forms that DFT began to relax": 12}, "other_forms": [{"form": "[Co(H₂O)₅]²⁺", "spin": "quartet", "shape": "trigonal bipyramidal", "donors": {"H₂O": 5}, "free_energy_above_it_with_no_outer_waters_kJ_per_mol": {"ωB97M-V": 27.5, "PBE0-D3(BJ)": 23.6, "r²SCAN-D4": 29.8, "LC-ωPBE-D3(BJ)": 21.7}}], "its_clusters_with_outer_waters": [{"hydrogen_bonds_given_to_the_outer_waters": 12, "hydrogen_bonds_taken_from_them": 6, "ωB97M-V_charge_on_them_e": 0.52, "B3LYP-D4_bonds_to_the_centre_Å": {"H₂O": [2.138, 2.142, 2.143, 2.153, 2.156, 2.156]}, "ωB97M-V_chemical_potential_less_that_with_no_outer_waters_kJ_per_mol": -12.3}, {"hydrogen_bonds_given_to_the_outer_waters": 12, "hydrogen_bonds_taken_from_them": 3, "ωB97M-V_charge_on_them_e": 0.63, "B3LYP-D4_bonds_to_the_centre_Å": {"H₂O": [2.072, 2.134, 2.137, 2.148, 2.15, 2.172]}, "ωB97M-V_chemical_potential_less_that_with_no_outer_waters_kJ_per_mol": -23.4}, {"hydrogen_bonds_given_to_the_outer_waters": 12, "hydrogen_bonds_taken_from_them": 4, "ωB97M-V_charge_on_them_e": 0.59, "B3LYP-D4_bonds_to_the_centre_Å": {"H₂O": [2.073, 2.13, 2.151, 2.156, 2.162, 2.167]}, "ωB97M-V_chemical_potential_less_that_with_no_outer_waters_kJ_per_mol": -14.9}]}, {"species": "C₂H₃N", "spin": "singlet", "ωB97M-V_most_negative_donor's_charge_e": -0.41, "ωB97M-V_levels_eV": {"highest filled": -11.78, "lowest empty": 1.219}, "ωB97M-V_dipole_D": 5.35, "ωB97M-V_SMD_solvation_energy_kJ_per_mol": -17.9, "B3LYP-D4_zero_point_energy_kJ_per_mol": 117.6, "symmetry_number": 3, "searched": {"relaxations by the learned potential": 88, "constitutions ranked by DFT": 1, "forms that DFT began to relax": 1}, "its_clusters_with_outer_waters": [{"hydrogen_bonds_given_to_the_outer_waters": 0, "hydrogen_bonds_taken_from_them": 1, "ωB97M-V_charge_on_them_e": -0.06, "ωB97M-V_chemical_potential_less_that_with_no_outer_waters_kJ_per_mol": 25.1}, {"hydrogen_bonds_given_to_the_outer_waters": 0, "hydrogen_bonds_taken_from_them": 1, "ωB97M-V_charge_on_them_e": -0.05, "ωB97M-V_chemical_potential_less_that_with_no_outer_waters_kJ_per_mol": 14.4}, {"hydrogen_bonds_given_to_the_outer_waters": 0, "hydrogen_bonds_taken_from_them": 1, "ωB97M-V_charge_on_them_e": -0.06, "ωB97M-V_chemical_potential_less_that_with_no_outer_waters_kJ_per_mol": 18.5}]}, {"species": "[Co(C₂H₃N)(H₂O)₅]²⁺", "spin": "quartet", "spins_tried": ["quartet"], "ωB97M-V_⟨S²⟩": 3.755, "coordination_number": 6, "shape": "octahedral", "opposite_each_other": ["H₂O and H₂O", "H₂O and H₂O", "H₂O and N of C₂H₃N"], "bonds_to_the_centre": [{"donor": "N of C₂H₃N", "B3LYP-D4_lengths_Å": [2.078], "ωB97M-V_bond_orders": [0.21]}, {"donor": "H₂O", "B3LYP-D4_lengths_Å": [2.114, 2.121, 2.127, 2.129, 2.133], "ωB97M-V_bond_orders": [0.16, 0.16, 0.16, 0.15, 0.15]}], "ωB97M-V_charges_e": {"Co": 1.43, "C₂H₃N": 0.11, "H₂O, on average": 0.09}, "ωB97M-V_spin_on_the_centre": 2.8, "most_positive_proton": {"on": "O", "ωB97M-V_charge_e": 0.437, "B3LYP-D4_bond_length_Å": 0.971}, "ωB97M-V_levels_eV": {"highest filled": -10.644, "lowest empty": 0.37}, "ωB97M-V_dipole_D": 3.57, "ωB97M-V_SMD_solvation_energy_kJ_per_mol": -816.8, "B3LYP-D4_zero_point_energy_kJ_per_mol": 444.3, "symmetry_number": 4, "searched": {"relaxations by the learned potential": 132, "constitutions ranked by DFT": 5, "forms that DFT began to relax": 6}, "B3LYP-D4_harmonic_wavenumbers_cm⁻¹": "30 44 46 72 87 93 114 128 134 139 144 145 152 172 176 178 188 216 248 293 322 324 343 386 395 407 410 412 424 427 553 570 592 594 605 964 1026 1028 1361 1392 1394 1579 1581 1587 1588 1591 2399 3048 3151 3152 3746 3749 3750 3751 3753 3823 3824 3826 3826 3828", "B3LYP-D4_atoms_Å": "Co 0.000 0.000 0.000; C -2.254 0.357 -4.087; C -1.569 0.239 -2.817; N -1.021 0.143 -1.804; H -2.333 1.421 -4.361; H -1.686 -0.181 -4.861; H -3.262 -0.076 -4.001; O 0.571 -1.979 -0.539; O 1.041 -0.121 1.858; O -0.488 1.983 0.548; O 1.874 0.624 -0.773; O -1.738 -0.741 0.977; H 1.949 0.670 -1.740; H -1.433 2.201 0.590; H -2.460 -1.066 0.414; H 0.537 -0.516 2.588; H 1.144 -2.427 0.105; H -0.111 2.283 1.392; H 2.206 1.476 -0.444; H 1.882 -0.606 1.833; H -2.155 -0.135 1.612; H -0.153 -2.602 -0.719", "its_clusters_with_outer_waters": [{"hydrogen_bonds_given_to_the_outer_waters": 9, "hydrogen_bonds_taken_from_them": 4, "ωB97M-V_charge_on_them_e": 0.46, "B3LYP-D4_bonds_to_the_centre_Å": {"N of C₂H₃N": [2.098], "H₂O": [2.113, 2.129, 2.143, 2.154, 2.17]}, "ωB97M-V_chemical_potential_less_that_with_no_outer_waters_kJ_per_mol": -14.8}], "the_first_cluster's_B3LYP-D4_atoms_Å": "Co 0.000 0.000 0.000; C -2.331 0.185 -4.078; C -1.588 0.130 -2.835; N -1.000 0.083 -1.842; H -1.632 0.142 -4.926; H -3.021 -0.671 -4.126; H -2.904 1.123 -4.121; O 0.053 -2.094 -0.272; O 0.929 0.021 1.943; O -0.143 2.122 0.078; O 2.009 0.020 -0.746; O -1.933 -0.219 0.962; H 2.090 -0.271 -1.668; H -1.084 2.385 0.253; H -2.348 -1.036 0.581; H 0.293 -0.308 2.632; H 0.547 -2.652 0.375; H 0.416 2.511 0.790; H 2.473 0.910 -0.690; H 1.728 -0.553 1.968; H -1.784 -0.423 1.920; H -0.879 -2.429 -0.277; O 1.077 3.336 -2.108; H 0.856 4.279 -2.136; H 0.507 2.959 -1.400; O -2.604 -2.593 -0.106; H -2.797 -3.297 0.562; H -3.162 -2.760 -0.901; O 1.777 2.620 1.947; H 1.773 3.136 2.767; H 1.558 1.691 2.192; O -2.832 -4.450 1.882; H -2.059 -4.175 2.432; H -3.603 -4.338 2.458; O 1.488 -3.557 1.555; H 1.857 -4.398 1.245; H 2.234 -2.910 1.557; O -2.806 2.337 0.464; H -3.131 2.784 1.259; H -2.716 1.388 0.715; O 3.161 -1.444 1.320; H 4.080 -1.240 1.549; H 2.976 -0.999 0.462; O 3.150 2.404 -0.498; H 2.808 2.613 0.397; H 2.546 2.886 -1.108; O -1.798 0.041 5.944; H -2.652 0.501 5.951; H -1.171 0.687 6.306; O -0.622 -3.573 3.290; H -0.404 -4.063 4.097; H 0.191 -3.608 2.726; O -1.084 -0.876 3.449; H -1.341 -0.547 4.343; H -0.968 -1.854 3.512; O -4.054 -2.893 -2.427; H -5.018 -2.843 -2.326; H -3.903 -3.736 -2.882"}], "run_times": ["a search by a learned potential (OrbMol-v2, with a cheap continuum), with single points by B3LYP-D4 in C-PCM water in PySCF, 4 runs (3 to 22 atoms): 18 to 286 s each on 8 vCPUs (AMD EPYC).", "relaxation of the likeliest forms by B3LYP-D4 in C-PCM water, in PySCF, 3 runs (22 to 25 atoms): 819 to 3,051 s each on 8 vCPUs (AMD EPYC, Intel Xeon).", "a search by a learned potential (OrbMol-v2, with a cheap continuum), with single points and forces by B3LYP-D4 in C-PCM water in PySCF, 2 runs (22 to 25 atoms): 264 to 498 s each on 8 vCPUs (AMD EPYC).", "relaxation of the likeliest forms by B3LYP-D4 in C-PCM water, in PySCF, 2 runs (3 to 6 atoms): 17 to 21 s each on 4 vCPUs (AMD EPYC, Intel Xeon).", "vibrations by B3LYP-D4 in C-PCM water, in PySCF, 2 runs (3 to 6 atoms): 5 to 19 s each on 4 vCPUs (AMD EPYC).", "def2-TZVPD single points in PySCF, in four functionals in SMD water, and in ωB97M-V also in C-PCM and a vacuum, 10 runs (3 to 22 atoms): 11 to 1,003 s each on 4 vCPUs (AMD EPYC).", "vibrations by B3LYP-D4 in C-PCM water, in PySCF, 3 runs (16 to 22 atoms): 251 to 541 s each on 16 vCPUs (AMD EPYC, Intel Xeon).", "a search of outer waters by a learned potential (OrbMol-v2, with a cheap continuum), 7 runs (42 to 58 atoms): 508 to 971 s each on 32 vCPUs (AMD EPYC, Intel Xeon).", "relaxation with outer waters by B3LYP-D4 in C-PCM water, in PySCF, 7 runs (42 to 58 atoms): 319 to 2,845 s each on 16 vCPUs (AMD EPYC, Intel Xeon).", "vibrations with outer waters by B3LYP-D4 in C-PCM water, in PySCF, 16 runs (42 to 58 atoms): 822 to 3,244 s each on 32 vCPUs (AMD EPYC, Intel Xeon).", "def2-TZVPD single points in PySCF, in three functionals in SMD water, 3 runs (55 atoms): 1,372 to 1,709 s each on 16 vCPUs (AMD EPYC).", "def2-TZVPD single points in PySCF, in three functionals in SMD water, 3 runs (42 atoms): 720 to 1,108 s each on 8 vCPUs (AMD EPYC, Intel Xeon).", "def2-TZVPD single points in PySCF, in three functionals in SMD water (58 atoms): 1,185 s on 32 vCPUs (AMD EPYC)."]}